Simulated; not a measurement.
{"step": "CH2CHCH2* → CH2CHCH* + H*", "covered_by": "AlCl*, 6 in the cell, or 5.9 a nm²", "face": "RhAl(110)", "about": "Part of a network of reactions for the thermal atomic layer deposition of RhAl on itself. The slab was cut from the crystal at rev-vdW-DF2's lattice (a = 2.990 Å), and is 6.4 Å thick, with its lowest 50% of atoms held and Al and Rh outermost. In rev-vdW-DF2 it had the lowest surface energy of 8 endings of 5 low-index faces that aren't polar, each in its smallest cell, at chemical potentials midway between those of the film's equilibria with its two neighbouring solids. In rev-vdW-DF2's tests of this slab with Cl, CO and an adatom, a finer k-mesh than the energies' moved an energy of adsorption by up to 0.04 eV (2.3%), a wider cell (where the site was the same) by 0.009 eV (0.5%), and more held layers by 0.06 eV (3.7%), where the percentages are of those energies' mean size.", "method": "Plane-wave PAW DFT in our DFT code. rev-vdW-DF2 made the structures and vibrations, from starts that learned potentials proposed, and r²SCAN+rVV10, optB88-vdW and RPBE are single points on those structures. optB88-vdW is close kin to rev-vdW-DF2, so their agreement shows little. RPBE has no dispersion, so it binds large fragments too weakly, to the slab and to each other. A star marks what is adsorbed. Energies are electronic, with no zero-point energy unless they say so. PET-MAD ran with D3 dispersion. The slab is Al32Rh32, with its lowest 32 atoms held, in a cell of 1.01 nm² by 25 Å, with a dipole correction. Its k-mesh is 2×2 shifted for structures and 3×3 for energies, which are extrapolated from a Gaussian smearing of 0.2 eV. Each energy had a search for lower electronic states. rev-vdW-DF2's also tested for a magnet, and the other methods have spin only where it found one. In a bond or a structure the slab's atoms are marked (s) and the layer's (l), and z is from the slab's highest atom under the layer alone. Atoms count as bonded within 1.22 times the sum of their covalent radii plus 0.1 Å, and hollows of different stacking aren't told apart. Wavenumbers are with the slab held still, so by the reduced mass the stretch of a bond to one of its atoms is too low, by up to about half where that atom is much the lighter. The layer is held still too, so the stretch of a heavy atom's bond to one of its light atoms can be several times too low. The layer's copies are spectators, and whatever the equation names is added to them. Every structure has that same count, which stay whole on the slab but are arranged anew, and its energy is taken against the layer alone, as its own search arranged it, which needn't be the lowest way. What is added can squeeze the spectators into the rest of a small cell, which can cost more than on a wide face at this coverage. Only a metal atom that is added, bare or in a complex, may bond to spectators, and not if one of its ligands is their like. Any other bond to one counts as another species, and so as another step. Whether such a layer would form, or last at a process's temperature, isn't tested here. Each reactant and product is at its lowest found, in a cell of its own with the whole layer.", "the_layer_alone_in_rev-vdW-DF2": {"copies_by_their_bonds": {"Al to 2 Al and 2 Rh": 6}, "contacts_of_bonding_length_between_copies": {"Al–Cl": 4, "Al–Al": 4}}, "search": "The learned potential PET-MAD began 18 scans and 40 guesses with the bonds half made, tried tops in 64 further arrangements of the spectators, and refined the lowest. DFT tried 2 of its lowest paths, and a lower one may exist. Moves between sites, of the spectators too, are taken to be faster than the step.", "known_errors": ["Against 15 barriers of small molecules on Ru, Rh, Ir and NiAl, derived from measurements (three are those of functionals that match molecular beams, one of them RPBE), the mean absolute error was 0.41 eV (46% of the mean size) in rev-vdW-DF2, 0.50 (55%) in r²SCAN+rVV10, 0.35 (39%) in optB88-vdW and 0.16 (18%) in RPBE. On average rev-vdW-DF2 put the 7 from the gas 0.56 eV (77%) too low, the 5 splittings on the surface 0.29 eV (31%) too low and the 3 recombinations 0.28 eV (22%) too high. In rev-vdW-DF2, 29 differences between them of over 0.2 eV (0.87 on average) were 58% off, and 86% had the right sign. So rev-vdW-DF2 missed our pass mark (0.2 eV and 25%, with differences under 50% off and 85% right in sign). RPBE met it. Trends between faces are barely tested. No measured case had a halogen, a precursor or a large ligand, or was on Mo or a silicide.", "That check is of clean faces. Among spectators only two values were checked, water's binding among O on Ru and CO's barrier to burning among O on Rh (with 0.44 of a layer, against the measured 0.5), and the mean absolute error was 0.18 eV (20% of the mean size) in rev-vdW-DF2, 0.33 (37%) in r²SCAN+rVV10, 0.18 (21%) in optB88-vdW and 0.27 (30%) in RPBE. These are too few for a pass.", "A lower arrangement may exist. A fragment that is no step's reactant has seldom had such a start.", "Of 161 random states and tops on covered faces, a search twice as long from another seed found one lower by over 0.1 eV for 29 (18%), by 1.12 eV at most, and only a higher one for 25. It found one for 1 of the 2 that had none.", "In 14 random cases with no spin in the narrower cells, VASP's r²SCAN+rVV10 gave the saddles' heights over their two ends within 0.008 eV of this program's on average (1.0% of their mean size), and 0.04 eV at worst."], "outcome": "On the lowest proposed path DFT couldn't converge this step's saddle, so the barrier is only an estimate, which may be too high or too low. The top is no stationary point: DFT relaxed it with its reacting coordinates held where PET-MAD's path was highest, and with springs on any other bond within the adsorbate that was about to part. ", "top_above_the_reactants_eV": {"clean": {"rev-vdW-DF2": 1.05, "r²SCAN+rVV10": 1.0, "optB88-vdW": 1.13, "RPBE": 1.18}}, "top_above_the_products_eV": {"clean": {"rev-vdW-DF2": 0.51, "r²SCAN+rVV10": 0.56, "optB88-vdW": 0.52, "RPBE": 0.51}}, "reaction_energy_eV": {"covered": {"rev-vdW-DF2": 1.0, "r²SCAN+rVV10": 0.85, "optB88-vdW": 1.16, "RPBE": 1.29, "range": "0.44 eV, 41% of their mean size (0.31 eV without RPBE)", "signs": "agree"}, "clean": {"rev-vdW-DF2": 0.54, "r²SCAN+rVV10": 0.45, "optB88-vdW": 0.61, "RPBE": 0.67}}, "in_rev-vdW-DF2": {"apart": {"CH2CHCH2*": "C to 1 Rh", "CH2CHCH*": "C to 1 Al and 1 Rh; C to 1 Rh (×2)", "H*": "H to 2 Rh"}, "at_the_top": {"bonds_to_the_slab_Å": {"C1–Rh(s)": [2.07], "H2–Rh(s)": [1.73]}, "own_bonds_Å": {"C1–H3": 1.1, "C1–C4": 1.45, "C4–H5": 1.1, "C4–C6": 1.35, "C6–H7": 1.09, "C6–H8": 1.09}, "bader_charge_e": -0.3, "bader_charges_e": {"C1": -0.23, "H2": -0.1, "H3": 0.0, "C4": -0.0, "H5": -0.01, "C6": -0.05, "H7": 0.04, "H8": 0.04}, "work_function_eV": {"the_layer_alone": 4.82, "with_it": 4.48}, "wavenumbers_cm-1": "864i 62 79 143 183 206 301 506 612 632 870 894 949 979 1105 1234 1251 1269 1392 1550 2946 3006 3042 3130", "to_the_nearest_spectators_Å": ["H2–Al(l) 2.23", "H3–Cl(l) 2.93", "H5–Al(l) 3.05"], "structure_Å": "C1 0.00 0.00 1.96; H2 0.66 1.36 1.49; H3 0.94 -0.37 2.39; C4 -0.94 0.30 3.02; H5 -1.96 0.59 2.74; C6 -0.64 0.19 4.34; H7 0.36 -0.10 4.67; H8 -1.39 0.40 5.11; Rh(s) -0.52 -0.42 0.00; Rh(s) 1.11 1.94 -0.07; Al(l) 1.99 3.12 1.86; Cl(l) 2.45 -2.54 3.66; Al(l) -4.91 0.72 1.98"}}, "doubts": ["Some of these results are doubtful; see the notes after them."], "notes_on_the_results": {"doubts": ["In rev-vdW-DF2 1 of 5 starts of CH2CHCH2* didn't stay as they were. The lowest of those bonded to a spectator, or changed or pushed off one, 0.70 eV below the given state, which may be short-lived.", "In rev-vdW-DF2 4 of 5 starts of CH2CHCH* didn't stay as they were. The lowest of those bonded to a spectator, or changed or pushed off one, 0.94 eV below the given state, which may be short-lived."]}, "run_times": ["a search for a fragment's layers with the learned potential PET-MAD (86 atoms): 1,918 s on 16 vCPUs (AMD EPYC).", "anneals by molecular dynamics, and relaxations with a learned potential, and not DFT (76 atoms): 115 s on one shared H100.", "relaxations with a learned potential, and not DFT (76 atoms): 1 s on one shared H100.", "rev-vdW-DF2 relaxation of a slab in our DFT code, 5 runs (76 atoms): 50 to 84 s each on 16 vCPUs (AMD EPYC).", "rev-vdW-DF2 single point on a slab in our DFT code, with a search for lower electronic states, 3 runs (76 to 84 atoms): 17 to 391 s each on 16 vCPUs (AMD EPYC, Intel Xeon).", "a search for a fragment's poses with the learned potential PET-MAD (72 atoms): 221 s on 16 vCPUs (AMD EPYC).", "a search for a step's saddles with the learned potential PET-MAD, 2 runs (72 to 84 atoms): 904 to 1,705 s each on 16 vCPUs (AMD EPYC, Intel Xeon).", "a search for a fragment's poses among spectators with the learned potential PET-MAD (84 atoms): 711 s on 16 vCPUs (Intel Xeon).", "rev-vdW-DF2 search for a saddle and its ends in our DFT code, with the learned potential PET-MAD choosing the steps (84 atoms): 931 s on 16 vCPUs (AMD EPYC).", "r²SCAN+rVV10 single point on a slab in our DFT code, with a search for lower electronic states, 2 runs (76 to 84 atoms): 108 to 311 s each on 16 vCPUs (AMD EPYC, Intel Xeon).", "optB88-vdW single point on a slab in our DFT code, with a search for lower electronic states, 2 runs (76 to 84 atoms): 49 to 53 s each on 16 vCPUs (AMD EPYC).", "RPBE single point on a slab in our DFT code, with a search for lower electronic states, 2 runs (76 to 84 atoms): 35 s each on 16 vCPUs (AMD EPYC, Intel Xeon).", "rev-vdW-DF2 force constants of an adsorbate by finite differences in our DFT code, 2 runs (84 atoms): 274 to 421 s each on 16 vCPUs (AMD EPYC, Intel Xeon)."]}